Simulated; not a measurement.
{"formula": "BaTiSi3O9", "space_group": "P-6c2", "property": "lattice thermal conductivity", "of": {"temperature_K": 600}, "method": {"name": "the phonons' Boltzmann equation with three-phonon, four-phonon and isotope scattering, and wave-like tunnelling between branches, on forces from r²SCAN", "program": "The DFT code, phono3py 4.13 and FourPhonon 1.3, with our own scripts for the force constants", "known_error": "In our test of r²SCAN near 300 K on 7 crystals with such strongly damped phonons, it was typically a factor of 1.4 from the measured value, and mostly too low."}, "notes": ["The conductivity is a mean over directions, for the perfect lattice as it is at 0 K, whether or not that survives to this temperature.", "The force constants were fitted to the forces in 50 randomly displaced supercells, with Born charges found by perturbation theory with r²SCAN.", "The strongest bonds set the cubic forces' share, which says little of a loosely held atom.", "The carriers' medians are weighted by the heat that each mode carries, and that of the free path needn't be the product of the other two. These medians follow whichever modes still carry the heat, so more scattering can raise them.", "Branches are counted from the lowest at each wavevector.", "The phonons' mesh has 245 wavevectors, and a listed mode's share of the heat is that of all its equivalent wavevectors together. The modes nearest Γ also stand for the longer waves that the mesh misses, so their shares, and those of the lowest frequencies, depend on the mesh.", "Tunnelling between branches is in the conductivity, and is left out of the shares of the heat and of the medians.", "The grains' walls are taken to scatter every phonon. The values by axis within one grain have the bulk crystal's tunnelling.", "An element's sites are numbered in the order in which the structure lists them.", "Wavevectors q are in the reciprocal axes of the conventional cell.", "The remaining notes are on the crystal's structure and ground state.", "In a wide-gap oxide of Ti, V, Nb, Ta, Mo or W, the gap in r²SCAN is typically 0 to 15% below the measured edge of absorption, by our tests."], "caution": "Some of these results are doubtful; see the notes after them.", "structure": {"cell": {"a": 6.653, "c": 9.797}, "sites": [["Ba", "2a", 0, 0, 0], ["Ti", "2c", "1/3", "2/3", 0], ["Si", "6k", 0.448, 0.0443, 0.25], ["O", "6k", 0.4123, 0.2722, 0.25], ["O", "12l", 0.0969, 0.4211, 0.1131]], "relaxed_in": "r²SCAN", "starting_structure": "a measured one from the Crystallography Open Database"}, "values": {"conductivity_W_per_m_K": 2.0, "conductivity_by_axis_W_per_m_K": {"a": 1.7, "b": 1.7, "c": 2.7}, "isotopically_pure_conductivity_W_per_m_K": 2.0, "conductivity_in_100_nm_grains_W_per_m_K": 1.9, "conductivity_by_axis_within_one_100_nm_grain_W_per_m_K": {"a": 1.5, "b": 1.5, "c": 2.5}, "frequency_below_which_heat_is_carried_in_100_nm_grains_cm-1": {"50%": 115, "90%": 420}, "percent_of_heat_by_the_lowest_three_branches_in_100_nm_grains": 39, "lattice_thermal_diffusivity_mm2_per_s": 0.75, "isochoric_heat_capacity_MJ_per_m3_K": 2.69, "heat_carriers": {"median_free_path_nm": 2.6, "median_speed_km_per_s": 2.6, "median_lifetime_ps": 1.3, "percent_of_heat_capacity_that_carries_half_the_heat": 2.1}, "frequency_below_which_heat_is_carried_cm-1": {"50%": 86, "90%": 397}, "percent_of_heat_by_frequency_cm-1": {"0 to 50": 33, "50 to 100": 20, "100 to 150": 11, "150 to 200": 7, "200 to 250": 5, "250 to 300": 4, "300 to 350": 8, "350 to 400": 3, "400 to 450": 3, "450 to 500": 3, "over 500": 4}, "percent_of_heat_by_branch": {"1": 18, "2": 19, "3": 8, "4": 1, "5": 1, "6": 2, "7 to 84": 51}, "modes_that_carry_the_most_heat": [{"branch": 2, "at": "q = (1/7, 0, 1/5)", "equivalent_wavevectors": 12, "frequency_cm-1": 41, "speed_km_per_s": 3.1, "lifetime_ps": 11, "percent_of_heat": 7.3}, {"branch": 1, "at": "q = (1/7, 0, 0)", "equivalent_wavevectors": 6, "frequency_cm-1": 31, "speed_km_per_s": 3.3, "lifetime_ps": 13, "percent_of_heat": 5.9}, {"branch": 2, "at": "q = (1/7, 0, 0)", "equivalent_wavevectors": 6, "frequency_cm-1": 33, "speed_km_per_s": 3.6, "lifetime_ps": 10, "percent_of_heat": 5.6}, {"branch": 3, "at": "q = (1/7, 0, 0)", "equivalent_wavevectors": 6, "frequency_cm-1": 58, "speed_km_per_s": 6.3, "lifetime_ps": 3.0, "percent_of_heat": 5.1}, {"branch": 1, "at": "q = (1/7, 0, 1/5)", "equivalent_wavevectors": 12, "frequency_cm-1": 41, "speed_km_per_s": 3.2, "lifetime_ps": 5.7, "percent_of_heat": 4.0}, {"branch": 1, "at": "q = (0, 0, 1/5)", "equivalent_wavevectors": 2, "frequency_cm-1": 27, "speed_km_per_s": 4.0, "lifetime_ps": 12, "percent_of_heat": 2.3}, {"branch": 2, "at": "q = (0, 0, 1/5)", "equivalent_wavevectors": 2, "frequency_cm-1": 27, "speed_km_per_s": 4.0, "lifetime_ps": 12, "percent_of_heat": 2.3}, {"branch": 3, "at": "q = (0, 0, 1/5)", "equivalent_wavevectors": 2, "frequency_cm-1": 48, "speed_km_per_s": 5.2, "lifetime_ps": 5.7, "percent_of_heat": 1.9}], "heat_capacity_weighted_anharmonic_linewidth_percent_of_frequency": 4.2, "cubic_forces_at_classical_thermal_displacements_percent_of_harmonic": 19, "four_phonon_percent_of_heat_carrying_phonons_scattering": 14, "tunnelling_percent_of_conductivity": 39}, "ground_state": {"method": "r²SCAN", "program": "dft", "energy_above_hull_meV_per_atom": 0, "magnetic_order": "none"}, "notes_on_the_results": {"notes": ["The conductivity would be 12% higher without four-phonon scattering, and unchanged in the relaxation-time approximation.", "Our own correction for the longest sound waves, which phono3py's mesh samples poorly, gives 8% of the conductivity.", "Tunnelling isn't calculated again for the mean values without four-phonon scattering, with one isotope of each element and in grains, but is held at 0.79 W/(m K).", "By the fitted force constants, the lowest optical mode at Γ is 69 cm⁻¹, moving the atoms mostly along c, with 66% of its kinetic energy on Ba and 17% on O; and the lowest mode of the waves that double the cell, at M, is 30 cm⁻¹, moving the atoms mostly along c, with 77% of its kinetic energy on Ba and 20% on O (16% on O2). Under 40 cm⁻¹ the fit can be off by tens of cm⁻¹, and can hide a weak instability.", "At 600 K its phonons are strongly damped. Heat then also shifts their frequencies, which is left out, and can change the value by a third or more.", "A separate calculation of its harmonic spectrum, by frozen waves, found no imaginary mode at its own wavevectors."]}, "run_times": {"this_property": ["Drawing of randomly displaced supercells: 3 s on 4 vCPUs (AMD EPYC).", "r²SCAN single point, 40 runs: from 11 s (112 atoms, 1 k-point) to 2.5 min (140 atoms, 6 k-points) on 4 vCPUs, summing to 30 min.", "r²SCAN single point, 8 runs: from 6 s (112 atoms, 2 k-points) to 16 s (140 atoms, 2 k-points) on 16 vCPUs (AMD EPYC), summing to 92 s.", "r²SCAN single point, 6 runs (140 atoms, 4 k-points): 3 s each on one H100 GPU, summing to 17 s.", "r²SCAN DFPT permittivity and Born charges with their ground state (28 atoms, 48 k-points, further k-points of its own for the field's response): 68 s on 4 vCPUs (Intel Xeon 6975P-C).", "phono3py and FourPhonon, phonon Boltzmann transport with three-phonon scattering and randomly sampled four-phonon processes, after a fit of force constants to given forces (28 atoms, 245 three-phonon q-points): 2.6 min on 16 vCPUs (Intel Xeon).", "Together these used 3.2 vCPU-hours and 17 s of an H100."]}}